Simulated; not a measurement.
{"series": "Responses to fields and strains: AlN with n Be on cation sites and n Ge on cation sites, in a cell of 48 formula units, stress-free", "what_changes": "the number n", "about": "These values are gathered from the members' own records, and the series may have further members that aren't given here. A pair of members is compared in the methods that have both. The methods disagree on it if two put it in opposite orders, each by more than any stated margin, and it's otherwise too close to tell if one is within that margin. Signs are counted likewise. A percentage is null where the mean size is within the margin. Agreement between methods doesn't show that they're right.", "quantities": [{"quantity": "the wurtzite phase's static permittivity along c", "methods_and_checks": ["DFT, for one domain at 0 K, from structures that the learned potential PET-MAD proposed. Each functional has its own relaxations. Against measurements, the static permittivity of stress-free cells in r²SCAN+rVV10 had errors of −35 to +15% (9 values) in AlN and its alloys."], "members": [{"member": "n = 0 (Al48N48)", "r²SCAN+rVV10": 9.15, "r²SCAN": 9.17, "PBEsol": 9.79, "LDA": 9.53, "HSE06": 9.15}, {"member": "n = 2 (Al44Be2Ge2N48)", "r²SCAN+rVV10": 9.36, "r²SCAN": 9.39, "PBEsol": 10.0, "LDA": 9.73, "HSE06": 9.34}, {"member": "n = 4 (Al40Be4Ge4N48)", "r²SCAN+rVV10": 9.74, "r²SCAN": 9.78, "PBEsol": 10.4, "LDA": 10.11, "HSE06": 9.72}, {"member": "n = 6 (Al36Be6Ge6N48)", "r²SCAN+rVV10": 9.94, "r²SCAN": 9.98, "PBEsol": 10.6, "LDA": 10.29, "HSE06": 9.89}, {"member": "n = 8 (Al32Be8Ge8N48)", "r²SCAN+rVV10": 10.0, "r²SCAN": 10.05, "PBEsol": 10.64, "LDA": 10.32, "HSE06": 9.93}, {"member": "n = 12 (Al24Be12Ge12N48)", "r²SCAN+rVV10": 10.26, "r²SCAN": 10.31, "PBEsol": 10.91, "LDA": 10.57, "HSE06": 10.15}], "agreement": {"margin": 0.05, "all methods": {"on_each_member's_sign": {"agree": 6, "disagree": 0}, "on_each_pair's_order": {"agree": 14, "disagree": 0, "too_close_to_tell": 1}}, "r²SCAN against r²SCAN+rVV10": {"on_each_member's_sign": {"agree": 6, "disagree": 0}, "on_each_pair's_order": {"agree": 15, "disagree": 0}, "mean_difference": 0.0383, "mean_absolute_difference_as_percent_of_the_mean_size": 0.4, "mean_absolute_difference_in_changes_between_members_as_percent_of_their_mean_size": 2.7}, "PBEsol against r²SCAN+rVV10": {"on_each_member's_sign": {"agree": 6, "disagree": 0}, "on_each_pair's_order": {"agree": 14, "disagree": 0, "too_close_to_tell": 1}, "mean_difference": 0.648, "mean_absolute_difference_as_percent_of_the_mean_size": 6.7, "mean_absolute_difference_in_changes_between_members_as_percent_of_their_mean_size": 2.2}, "LDA against r²SCAN+rVV10": {"on_each_member's_sign": {"agree": 6, "disagree": 0}, "on_each_pair's_order": {"agree": 14, "disagree": 0, "too_close_to_tell": 1}, "mean_difference": 0.35, "mean_absolute_difference_as_percent_of_the_mean_size": 3.6, "mean_absolute_difference_in_changes_between_members_as_percent_of_their_mean_size": 6.8}, "HSE06 against r²SCAN+rVV10": {"on_each_member's_sign": {"agree": 6, "disagree": 0}, "on_each_pair's_order": {"agree": 14, "disagree": 0, "too_close_to_tell": 1}, "mean_difference": -0.045, "mean_absolute_difference_as_percent_of_the_mean_size": 0.5, "mean_absolute_difference_in_changes_between_members_as_percent_of_their_mean_size": 9.5}}}, {"quantity": "the wurtzite phase's e33, in C/m²", "methods_and_checks": ["DFT, for one domain at 0 K, from structures that the learned potential PET-MAD proposed. Each functional has its own relaxations. Against measurements, the constants e of stress-free cells in r²SCAN+rVV10 had errors of −13 to +24% (14 values) in AlN and its alloys."], "members": [{"member": "n = 0 (Al48N48)", "r²SCAN+rVV10": 1.51, "r²SCAN": 1.46, "PBEsol": 1.59, "LDA": 1.64, "HSE06": 1.53}, {"member": "n = 2 (Al44Be2Ge2N48)", "r²SCAN+rVV10": 1.44, "r²SCAN": 1.4, "PBEsol": 1.53, "LDA": 1.59, "HSE06": 1.47}, {"member": "n = 4 (Al40Be4Ge4N48)", "r²SCAN+rVV10": 1.4, "r²SCAN": 1.34, "PBEsol": 1.49, "LDA": 1.56, "HSE06": 1.42}, {"member": "n = 6 (Al36Be6Ge6N48)", "r²SCAN+rVV10": 1.27, "r²SCAN": 1.21, "PBEsol": 1.37, "LDA": 1.45, "HSE06": 1.29}, {"member": "n = 8 (Al32Be8Ge8N48)", "r²SCAN+rVV10": 1.16, "r²SCAN": 1.1, "PBEsol": 1.26, "LDA": 1.33, "HSE06": 1.19}, {"member": "n = 12 (Al24Be12Ge12N48)", "r²SCAN+rVV10": 0.96, "r²SCAN": 0.89, "PBEsol": 1.05, "LDA": 1.13, "HSE06": 0.99}], "agreement": {"margin": 0.015, "all methods": {"on_each_member's_sign": {"agree": 6, "disagree": 0}, "on_each_pair's_order": {"agree": 15, "disagree": 0}}, "r²SCAN against r²SCAN+rVV10": {"on_each_member's_sign": {"agree": 6, "disagree": 0}, "on_each_pair's_order": {"agree": 15, "disagree": 0}, "mean_difference": -0.0567, "mean_absolute_difference_as_percent_of_the_mean_size": 4.4, "mean_absolute_difference_in_changes_between_members_as_percent_of_their_mean_size": 4.8}, "PBEsol against r²SCAN+rVV10": {"on_each_member's_sign": {"agree": 6, "disagree": 0}, "on_each_pair's_order": {"agree": 15, "disagree": 0}, "mean_difference": 0.0917, "mean_absolute_difference_as_percent_of_the_mean_size": 7.1, "mean_absolute_difference_in_changes_between_members_as_percent_of_their_mean_size": 3.5}, "LDA against r²SCAN+rVV10": {"on_each_member's_sign": {"agree": 6, "disagree": 0}, "on_each_pair's_order": {"agree": 15, "disagree": 0}, "mean_difference": 0.16, "mean_absolute_difference_as_percent_of_the_mean_size": 12.4, "mean_absolute_difference_in_changes_between_members_as_percent_of_their_mean_size": 8.6}, "HSE06 against r²SCAN+rVV10": {"on_each_member's_sign": {"agree": 6, "disagree": 0}, "on_each_pair's_order": {"agree": 15, "disagree": 0}, "mean_difference": 0.025, "mean_absolute_difference_as_percent_of_the_mean_size": 1.9, "mean_absolute_difference_in_changes_between_members_as_percent_of_their_mean_size": 2.4}}}, {"quantity": "the wurtzite phase's d33 with its plane clamped, in pm/V", "methods_and_checks": ["DFT, for one domain at 0 K, from structures that the learned potential PET-MAD proposed. Each functional has its own relaxations. Against measurements, the constants d of stress-free cells in r²SCAN+rVV10 had errors of −22 to +28% (9 values) in AlN and its alloys."], "members": [{"member": "n = 0 (Al48N48)", "r²SCAN+rVV10": 3.92, "r²SCAN": 3.81, "PBEsol": 4.48, "LDA": 4.43, "HSE06": 4.02}, {"member": "n = 2 (Al44Be2Ge2N48)", "r²SCAN+rVV10": 3.75, "r²SCAN": 3.63, "PBEsol": 4.3, "LDA": 4.28, "HSE06": 3.85}, {"member": "n = 4 (Al40Be4Ge4N48)", "r²SCAN+rVV10": 3.71, "r²SCAN": 3.58, "PBEsol": 4.28, "LDA": 4.29, "HSE06": 3.81}, {"member": "n = 6 (Al36Be6Ge6N48)", "r²SCAN+rVV10": 3.34, "r²SCAN": 3.2, "PBEsol": 3.9, "LDA": 3.92, "HSE06": 3.44}, {"member": "n = 8 (Al32Be8Ge8N48)", "r²SCAN+rVV10": 2.98, "r²SCAN": 2.84, "PBEsol": 3.48, "LDA": 3.51, "HSE06": 3.08}, {"member": "n = 12 (Al24Be12Ge12N48)", "r²SCAN+rVV10": 2.36, "r²SCAN": 2.23, "PBEsol": 2.78, "LDA": 2.84, "HSE06": 2.46}], "agreement": {"margin": 0.05, "all methods": {"on_each_member's_sign": {"agree": 6, "disagree": 0}, "on_each_pair's_order": {"agree": 14, "disagree": 0, "too_close_to_tell": 1}}, "r²SCAN against r²SCAN+rVV10": {"on_each_member's_sign": {"agree": 6, "disagree": 0}, "on_each_pair's_order": {"agree": 14, "disagree": 0, "too_close_to_tell": 1}, "mean_difference": -0.128, "mean_absolute_difference_as_percent_of_the_mean_size": 3.8, "mean_absolute_difference_in_changes_between_members_as_percent_of_their_mean_size": 2.0}, "PBEsol against r²SCAN+rVV10": {"on_each_member's_sign": {"agree": 6, "disagree": 0}, "on_each_pair's_order": {"agree": 14, "disagree": 0, "too_close_to_tell": 1}, "mean_difference": 0.527, "mean_absolute_difference_as_percent_of_the_mean_size": 15.8, "mean_absolute_difference_in_changes_between_members_as_percent_of_their_mean_size": 9.0}, "LDA against r²SCAN+rVV10": {"on_each_member's_sign": {"agree": 6, "disagree": 0}, "on_each_pair's_order": {"agree": 14, "disagree": 0, "too_close_to_tell": 1}, "mean_difference": 0.535, "mean_absolute_difference_as_percent_of_the_mean_size": 16.0, "mean_absolute_difference_in_changes_between_members_as_percent_of_their_mean_size": 6.8}, "HSE06 against r²SCAN+rVV10": {"on_each_member's_sign": {"agree": 6, "disagree": 0}, "on_each_pair's_order": {"agree": 14, "disagree": 0, "too_close_to_tell": 1}, "mean_difference": 0.1, "mean_absolute_difference_as_percent_of_the_mean_size": 3.0, "mean_absolute_difference_in_changes_between_members_as_percent_of_their_mean_size": 0.0}}}, {"quantity": "the wurtzite phase's thickness coupling kt², in %", "methods_and_checks": ["DFT, for one domain at 0 K, from structures that the learned potential PET-MAD proposed. Each functional has its own relaxations. Against measurements, the coupling of stress-free cells in r²SCAN+rVV10 had errors of −4 to +94% (7 values) in AlN and its alloys."], "members": [{"member": "n = 0 (Al48N48)", "r²SCAN+rVV10": 6.8, "r²SCAN": 6.4, "PBEsol": 7.6, "LDA": 7.9, "HSE06": 7.1}, {"member": "n = 2 (Al44Be2Ge2N48)", "r²SCAN+rVV10": 6.1, "r²SCAN": 5.7, "PBEsol": 6.9, "LDA": 7.3, "HSE06": 6.4}, {"member": "n = 4 (Al40Be4Ge4N48)", "r²SCAN+rVV10": 5.7, "r²SCAN": 5.3, "PBEsol": 6.5, "LDA": 7.0, "HSE06": 5.9}, {"member": "n = 6 (Al36Be6Ge6N48)", "r²SCAN+rVV10": 4.6, "r²SCAN": 4.2, "PBEsol": 5.4, "LDA": 5.9, "HSE06": 4.8}, {"member": "n = 8 (Al32Be8Ge8N48)", "r²SCAN+rVV10": 3.7, "r²SCAN": 3.4, "PBEsol": 4.4, "LDA": 4.9, "HSE06": 4.0}, {"member": "n = 12 (Al24Be12Ge12N48)", "r²SCAN+rVV10": 2.4, "r²SCAN": 2.1, "PBEsol": 2.9, "LDA": 3.3, "HSE06": 2.6}], "agreement": {"margin": 0.15, "all methods": {"on_each_member's_sign": {"agree": 6, "disagree": 0}, "on_each_pair's_order": {"agree": 15, "disagree": 0}}, "r²SCAN against r²SCAN+rVV10": {"on_each_member's_sign": {"agree": 6, "disagree": 0}, "on_each_pair's_order": {"agree": 15, "disagree": 0}, "mean_difference": -0.367, "mean_absolute_difference_as_percent_of_the_mean_size": 7.5, "mean_absolute_difference_in_changes_between_members_as_percent_of_their_mean_size": 2.6}, "PBEsol against r²SCAN+rVV10": {"on_each_member's_sign": {"agree": 6, "disagree": 0}, "on_each_pair's_order": {"agree": 15, "disagree": 0}, "mean_difference": 0.733, "mean_absolute_difference_as_percent_of_the_mean_size": 15.0, "mean_absolute_difference_in_changes_between_members_as_percent_of_their_mean_size": 5.9}, "LDA against r²SCAN+rVV10": {"on_each_member's_sign": {"agree": 6, "disagree": 0}, "on_each_pair's_order": {"agree": 15, "disagree": 0}, "mean_difference": 1.17, "mean_absolute_difference_as_percent_of_the_mean_size": 23.9, "mean_absolute_difference_in_changes_between_members_as_percent_of_their_mean_size": 8.6}, "HSE06 against r²SCAN+rVV10": {"on_each_member's_sign": {"agree": 6, "disagree": 0}, "on_each_pair's_order": {"agree": 15, "disagree": 0}, "mean_difference": 0.25, "mean_absolute_difference_as_percent_of_the_mean_size": 5.1, "mean_absolute_difference_in_changes_between_members_as_percent_of_their_mean_size": 3.0}}}, {"quantity": "the wurtzite phase's C33, in GPa", "methods_and_checks": ["DFT, for one domain at 0 K, from structures that the learned potential PET-MAD proposed. Each functional has its own relaxations. Against measurements, the stiffness of stress-free cells in r²SCAN+rVV10 had errors of −16 to +14% (19 values) in AlN and its alloys."], "members": [{"member": "n = 0 (Al48N48)", "r²SCAN+rVV10": 384.0, "r²SCAN": 384.0, "PBEsol": 354.0, "LDA": 371.0, "HSE06": 381.0}, {"member": "n = 2 (Al44Be2Ge2N48)", "r²SCAN+rVV10": 385.0, "r²SCAN": 384.0, "PBEsol": 355.0, "LDA": 372.0, "HSE06": 382.0}, {"member": "n = 4 (Al40Be4Ge4N48)", "r²SCAN+rVV10": 377.0, "r²SCAN": 375.0, "PBEsol": 348.0, "LDA": 365.0, "HSE06": 373.0}, {"member": "n = 6 (Al36Be6Ge6N48)", "r²SCAN+rVV10": 379.0, "r²SCAN": 377.0, "PBEsol": 352.0, "LDA": 370.0, "HSE06": 375.0}, {"member": "n = 8 (Al32Be8Ge8N48)", "r²SCAN+rVV10": 389.0, "r²SCAN": 386.0, "PBEsol": 362.0, "LDA": 380.0, "HSE06": 385.0}, {"member": "n = 12 (Al24Be12Ge12N48)", "r²SCAN+rVV10": 404.0, "r²SCAN": 401.0, "PBEsol": 377.0, "LDA": 397.0, "HSE06": 402.0}], "agreement": {"margin": 1.5, "all methods": {"on_each_member's_sign": {"agree": 6, "disagree": 0}, "on_each_pair's_order": {"agree": 13, "disagree": 0, "too_close_to_tell": 2}}, "r²SCAN against r²SCAN+rVV10": {"on_each_member's_sign": {"agree": 6, "disagree": 0}, "on_each_pair's_order": {"agree": 14, "disagree": 0, "too_close_to_tell": 1}, "mean_difference": -1.83, "mean_absolute_difference_as_percent_of_the_mean_size": 0.5, "mean_absolute_difference_in_changes_between_members_as_percent_of_their_mean_size": 12.7}, "PBEsol against r²SCAN+rVV10": {"on_each_member's_sign": {"agree": 6, "disagree": 0}, "on_each_pair's_order": {"agree": 14, "disagree": 0, "too_close_to_tell": 1}, "mean_difference": -28.3, "mean_absolute_difference_as_percent_of_the_mean_size": 7.3, "mean_absolute_difference_in_changes_between_members_as_percent_of_their_mean_size": 15.7}, "LDA against r²SCAN+rVV10": {"on_each_member's_sign": {"agree": 6, "disagree": 0}, "on_each_pair's_order": {"agree": 13, "disagree": 0, "too_close_to_tell": 2}, "mean_difference": -10.5, "mean_absolute_difference_as_percent_of_the_mean_size": 2.7, "mean_absolute_difference_in_changes_between_members_as_percent_of_their_mean_size": 27.1}, "HSE06 against r²SCAN+rVV10": {"on_each_member's_sign": {"agree": 6, "disagree": 0}, "on_each_pair's_order": {"agree": 14, "disagree": 0, "too_close_to_tell": 1}, "mean_difference": -3.33, "mean_absolute_difference_as_percent_of_the_mean_size": 0.9, "mean_absolute_difference_in_changes_between_members_as_percent_of_their_mean_size": 8.4}}}]}